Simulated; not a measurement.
{"material": "amorphous Nb₄₄Ti₃₈W₁₁Si₇ oxide", "nominal_atomic_percent": {"Nb": 13.21, "O": 69.97, "Si": 2.1, "Ti": 11.41, "W": 3.3}, "how_its_cells_were_made": "The learned potential PET-MAD-S 1.6 cooled 6 melts of about 100 atoms (starting temperature 3300 to 3800 K) at 72 to 84 K/ps, with its pressure corrected to DFT's, to 45% of their starting temperature, and then to 300 K in a few ps. VASP, in r²SCAN+rVV10 without spin, then relaxed each glass's atoms and volume at 0 K. Springs kept the hot anions from pairing. So fast a quench leaves more disorder than a real glass has, and the composition may really crystallise or unmix.", "cell": "Number 5 of 6. One cell's values scatter about the glass's.", "atoms_in_the_cell": {"Nb": 12, "O": 68, "Si": 2, "Ti": 11, "W": 4}, "structure": {"method": "A learned potential's quench, last relaxed in r²SCAN+rVV10 by our DFT code.", "cubic_cell_side_angstrom": 11.096, "positions_angstrom": {"Nb": [[7.06, 8.58, 0.45], [1.03, 2.91, 8.43], [4.72, 9.77, 9.17], [1.96, 7.35, 10.08], [0.4, 8.19, 2.19], [4.71, 3.78, 4.05], [5.43, 7.65, 3.77], [0.1, 0.57, 1.07], [10.25, 1.08, 4.54], [7.61, 5.2, 4.21], [1.58, 10.53, 9.63], [10.36, 4.03, 5.98]], "O": [[8.87, 10.78, 8.21], [7.12, 7.01, 4.93], [0.56, 8.86, 9.6], [2.07, 6.86, 5.61], [7.77, 3.26, 0.53], [9.44, 5.06, 4.63], [8.65, 7.58, 0.84], [0.81, 0.5, 5.15], [9.01, 2.42, 5.29], [5.39, 8.24, 8.3], [4.88, 7.65, 5.85], [2.32, 4.33, 8.41], [9.62, 5.21, 0.16], [4.36, 10.91, 2.39], [7.3, 4.41, 6.06], [10.37, 2.27, 0.57], [2.18, 1.93, 6.78], [10.13, 5.35, 7.32], [6.34, 6.97, 10.65], [1.1, 8.53, 3.88], [5.4, 5.58, 3.81], [8.05, 5.57, 2.39], [9.44, 7.65, 8.96], [3.01, 1.47, 4.05], [5.19, 2.69, 5.5], [6.53, 1.27, 1.49], [5.36, 4.26, 0.48], [8.17, 9.57, 10.36], [1.19, 4.41, 6.17], [10.86, 3.78, 9.51], [6.2, 9.46, 4.16], [3.44, 6.29, 10.61], [1.51, 1.53, 1.87], [7.41, 9.11, 6.62], [6.9, 3.49, 3.83], [5.93, 7.74, 2.05], [10.47, 6.62, 2.3], [7.13, 0.67, 6.49], [2.91, 4.04, 4.33], [10.13, 0.88, 2.73], [7.26, 6.37, 7.59], [3.16, 10.84, 8.33], [6.25, 1.96, 9.89], [5.99, 10.95, 8.57], [0.67, 10.67, 7.75], [1.5, 1.52, 9.51], [9.25, 10.6, 5.0], [2.62, 6.96, 8.18], [10.64, 2.57, 7.21], [5.48, 4.8, 8.86], [6.93, 0.82, 4.11], [1.76, 10.75, 0.38], [3.59, 8.03, 3.72], [10.73, 9.75, 1.67], [4.58, 2.79, 2.47], [1.63, 7.72, 0.93], [4.12, 5.18, 6.51], [7.2, 2.65, 7.59], [2.61, 9.53, 5.8], [7.3, 9.88, 1.81], [0.22, 2.89, 4.46], [2.98, 9.05, 9.94], [10.64, 11.0, 10.36], [4.06, 1.66, 0.34], [0.52, 6.25, 9.75], [8.38, 4.59, 9.22], [5.44, 9.58, 10.84], [8.77, 1.95, 9.53]], "Si": [[2.4, 8.25, 4.84], [9.17, 6.17, 1.39]], "Ti": [[7.04, 2.43, 5.61], [9.66, 9.61, 9.35], [5.14, 5.66, 10.43], [6.17, 10.96, 2.69], [1.97, 11.05, 6.68], [7.48, 10.49, 5.24], [9.9, 5.95, 9.1], [1.95, 2.55, 5.03], [7.5, 0.94, 8.41], [3.33, 1.3, 2.21], [7.03, 4.47, 7.99]], "W": [[9.23, 3.26, 10.64], [2.54, 5.61, 6.98], [5.69, 2.42, 0.38], [6.39, 7.69, 6.8]]}}, "density": {"method": "The volume that VASP's r²SCAN+rVV10 gave after the learned potential's quench.", "known_error": "It was 4% from the measured density (root mean square) in 45 oxide glasses and dense films.", "g_per_cm3": 4.28}, "thermal_conductivity": {"method": "Calculated by the harmonic theory of Allen and Feldman, in r²SCAN+rVV10 without spin, by our plane-wave PAW DFT code. That relaxed the cell's atoms again at its volume, to 0.003 eV/Å, and found its force constants by perturbation theory, at 500 eV and Γ. They were interpolated to 4×4×4 wavevectors, with the long-ranged forces of the Born charges. A mode's diffusivity sums its couplings to the others by the heat flux, and we gave that sum's delta function a Gaussian's standard deviation of 1.2 meV, which is four spacings of the lower half of the modes. The modes have Bose–Einstein statistics, and the structure is frozen at every temperature. Anharmonicity, the long free paths of sound waves, any electrons' heat and a film's interfaces are left out.", "known_error": "It usually reads low, and it failed its check on films. For about 55 bulk oxide glasses at room temperature, it gave a median 0.8 of the measured value, and 0.65 to 1.1 for eight in ten. About a quarter of those were measured as diffusivities, which we multiplied by our own heat capacities. For 19 oxide and nitride films the median was 0.8 too, but that range was 0.5 to 1.6, and it predicted the changes between one laboratory's films no better than assuming none. In–Zn and In–Ga–Zn oxides read 0.45 to 0.75, and no oxide of Hf or Zr could be checked. Other temperatures are nearly unchecked, and the cold values can be much lower still, as Si₃N₄'s was at 100 K.", "at_300_k_w_per_m_k": 0.787, "along_x_y_and_z_at_300_k_w_per_m_k": [0.741, 0.848, 0.773], "by_temperature_w_per_m_k": {"100 K": 0.393, "150 K": 0.544, "200 K": 0.651, "250 K": 0.729, "300 K": 0.787, "400 K": 0.864, "500 K": 0.91, "600 K": 0.938}}, "dielectric_response": {"method": "Perturbation theory in r²SCAN+rVV10 by our DFT code, on a shifted 2×2×2 mesh, with the ions' part from the harmonic modes at Γ. One soft mode can dominate that part in a cell.", "known_error": "These weren't themselves checked against measurements. In 356 oxide cells both constants were a median 2% above those of a method in VASP, whose static constant erred by about 25% against measured oxides. That one was 1.6 to 1.8 times too high for five of nine films with much La or Zr, and only 0.4 to 0.6 of the four highest measured constants, those of Nb₂O₅, SrTa₂O₆, LaLuO₃ and a bismuth borate.", "electronic_dielectric_constant": 4.45, "static_dielectric_constant": 20.3, "mean_born_charges_e": {"Nb": 6.26, "O": -2.45, "Si": 4.52, "Ti": 5.28, "W": 6.13}}, "run_times": ["r²SCAN+rVV10 relaxation, perturbation theory with a field and Allen–Feldman sums in our DFT code (97 atoms): 633 s on 16 vCPUs (Intel Xeon)."]}